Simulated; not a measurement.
{"formula": "Cs2LiAuCl6", "space_group": "I4/mmm", "property": "relaxed structure and formation energy", "method": {"name": "r²SCAN+rVV10", "program": "dft"}, "notes": ["A learned potential took the relaxation's first steps, and DFT finished it. No distortion of lower symmetry was looked for, except any that an order of spins or orbitals brings, so the crystal may be unstable against one.", "The values with spin–orbit coupling rest on a further run, with no atom moved. All the others leave it out.", "The hull is built from a list of measured and predicted phases of these elements, in the same method. Most of those were relaxed by a learned potential and then loosely by DFT, which in a few left the potential's cell as it was.", "In our tests the cohesive energies of 22 transition metals missed by 0.4 eV per atom on average, and a compound carries its elements' errors in proportion.", "A label such as Cl1 counts that element's sites, in the structure's order.", "The formation energy is relative to bcc Cs, bcc Li, fcc Au and Cl₂ molecules.", "In our tests on compounds of Rh, Ir, Pd, Pt or Au with oxygen or a halogen, the gap in r²SCAN+rVV10 was typically 30 to 50% narrower than HSE06's, which may itself be too wide."], "structure": {"cell": {"a": 7.166, "c": 10.841}, "sites": [["Cs", "4d", 0, 0.5, 0.25], ["Li", "2a", 0, 0, 0], ["Au", "2b", 0, 0, 0.5], ["Cl", "4e", 0, 0, 0.2078], ["Cl", "8h", 0.2723, 0.2723, 0]], "relaxed_in": "r²SCAN+rVV10", "before_relaxation": {"source": "a calculated one from the Open Quantum Materials Database", "space_group": "I4/mmm", "cell": {"a": 7.286, "c": 10.984}, "sites": [["Cs", "4d", 0, 0.5, 0.25], ["Li", "2a", 0, 0, 0], ["Au", "2b", 0, 0, 0.5], ["Cl", "4e", 0, 0, 0.2048], ["Cl", "8h", 0.274, 0.274, 0]]}}, "values": {"formation_energy_eV_per_atom": -1.604, "energy_above_hull_meV_per_atom": 14, "cohesive_energy_eV_per_atom": 3.09, "band_gap_eV": 1.48, "gap_is_direct": false, "least_direct_gap_eV": 1.64, "density_g_per_cm3": 4.07, "volume_Å3_per_atom": 27.84, "magnetic_order": "none", "formation_energy_with_spin_orbit_eV_per_atom": -1.61, "band_gap_with_spin_orbit_eV": 1.43, "least_direct_gap_with_spin_orbit_eV": 1.66, "dimensions_of_bonding": 3, "is_polar": false, "nearest_neighbours_Å": {"Li–Cl": 2.25, "Au–Cl": 2.31, "Cs–Cl": 3.61}, "neighbours": {"Cs": "12 Cl (4 at 3.61 and 8 at 3.72 Å) [CsCl₁₂ cuboctahedron]", "Li": "6 Cl (2 at 2.25 and 4 at 2.76 Å, the nearest two 180° apart) [LiCl₆ octahedron, uneven bonds]", "Au": "6 Cl (4 at 2.31 and 2 at 3.17 Å) [AuCl₄ square]", "Cl1": "1 Li at 2.25 Å, 1 Au at 3.17 Å and 4 Cs at 3.61 Å", "Cl2": "1 Au at 2.31 Å, 1 Li at 2.76 Å and 4 Cs at 3.72 Å"}, "lowest_mixture_of_other_formulas": [{"formula": "CsAuCl4", "space_group": "C2/c", "share_of_atoms": 0.6, "formation_energy_eV_per_atom": -1.208, "structure_is_from": "the Materials Project"}, {"formula": "Cs3Li2Cl5", "space_group": "Imm2", "share_of_atoms": 0.333, "formation_energy_eV_per_atom": -2.257, "structure_is_from": "the Materials Project"}, {"formula": "LiCl", "space_group": "Fm-3m", "share_of_atoms": 0.067, "formation_energy_eV_per_atom": -2.126, "structure_is_from": "the Materials Project"}], "energy_above_that_mixture_meV_per_atom": 14}, "notes_on_the_results": {"notes": ["Through its 6 Cl, Li shares corners with 6 Au. Through its 6 Cl, Au shares corners with 6 Li. That count leaves out Cs.", "Another structure of this formula, one from the Materials Project in space group Fm-3m, lies 56 meV per atom above the crystal.", "No moments survive from a start with parallel spins.", "The band gap is indirect, from Γ to the zone-boundary point k = (0.5, 0.5, 0.5). The least direct gap lies at the zone-boundary point k = (0.5, 0.5, 0). Here k is in the reciprocal axes of the conventional cell."], "on_the_method": {"known_error": "On compounds with a large volume per atom in our tests, it missed measured formation enthalpies by 0.06 eV per atom and volumes by 1.7% on average. Its competing phases and elements may have used any of our builds. Put on one zero, their energies agreed within 0.13 meV per atom in nine of ten, but about one magnetic run in fifty ended in another state."}}, "run_times": {"relaxation_and_ground_state": ["The learned potential PET-MAD, first guess at the structure, which DFT may not use (10 atoms): 12 s on 4 vCPUs (AMD EPYC).", "r²SCAN+rVV10 single point, 3 runs (10 atoms): from 5 s (3×3×3 k-mesh) to 8 s (144 k-points) on 4 vCPUs (AMD EPYC), summing to 20 s.", "r²SCAN+rVV10 relaxation (10 atoms, 32 k-points, 6 steps): 9 s on 4 vCPUs (AMD EPYC).", "r²SCAN+rVV10 single point with band energies, 2 runs (10 atoms, 75 k-points): 11 s (bands at 42 k-points) and 14 s (bands at 33 k-points) on 4 vCPUs (AMD EPYC).", "r²SCAN+rVV10+SOC single point with band energies (10 atoms, 3×3×3 k-mesh, bands at 11 k-points): 7 s on 16 vCPUs (Intel Xeon).", "Together these used 6.3 vCPU-minutes."]}}